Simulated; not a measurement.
{"formula": "SrCu2BS4", "space_group": "I-42m", "property": "optical response and colour of a metal", "method": {"name": "r²SCAN", "program": "dft", "known_error": "In our tests on 21 metals, its reflectance near 633 nm missed the measured one by 4 percentage points in the median, but by 19 to 28 in copper, TiN and AuAl₂, and in an earlier test by 38 in VN."}, "notes": ["The spectrum is that of independent particles, without local fields or spin–orbit coupling. The free electrons' damping isn't calculated, but taken as 0.1 eV. The transitions between bands are smeared by 0.1 eV, and their lifetimes, which would smooth peaks and dips, are left out.", "A reflectance is a flat surface's at normal incidence, and the colour is that of its mirror reflection in daylight. They and ε are means over polarisations. The film is free-standing and has that mean ε, and the sunlight is AM1.5G. The sphere is far smaller than the wavelength, and a value for a range is a mean over photon energy.", "r²SCAN puts the filled d bands of Cu too high, so any transitions from them begin too low, in a true metal by some tenths of an eV. These are the figures of the magnetic order that is given, and can change much with that order. The plasma energy and colour can be far off if the moments are false.", "The lowest plasmon is taken as the first energy at which ε₁ rises through zero with an ε₂ under 2, or under 5 if that zero is sharp. The strongest peak of energy loss can lie far higher. Over 8 eV ε₁ often grazes zero, so the plasmon can be many eV wide, and another zero could have counted. Its energy hasn't been tested against measurement."], "caution": "The crystal's structure or ground state is in some doubt; see the notes after the results.", "values": {"unscreened_plasma_energy_of_free_electrons_eV": 2.16, "least_unscreened_plasma_energy_over_polarisations_eV": 2.08, "polarisation_of_plasmon_and_onset": "none, as they are those of the mean ε", "lowest_plasmon_eV": 17.91, "interband_onset_eV": null, "reflectance_percent": {"450 nm": 17, "550 nm": 12, "633 nm": 13, "650 nm": 12}, "permittivity_at_633_nm": {"ε1": 3.6, "ε2": 1.7}, "interband_ε2": {"0.5 eV": 26, "0.75 eV": 9.0, "1 eV": 2.7, "1.25 eV": 2.8, "1.5 eV": 2.2, "2 eV": 1.6, "3 eV": 0.59, "5 eV": 6.5}, "colour_CIELAB": {"L*": 43, "a*": 4, "b*": -10, "C*": 11}, "sunlight_absorbed_by_an_opaque_piece_percent": 76, "daylight_through_a_10_nm_film_percent": 87, "width_of_hyperbolic_range_eV": 0.0, "absorption_of_a_small_sphere_in_water_um2_per_um3": {"400 to 700 nm": 3.8, "700 to 1350 nm": 15}, "mean_interband_ε2_from_800_to_2500_nm": 6.8}, "structure": {"cell": {"a": 6.08, "c": 7.583}, "sites": [["Sr", "2a", 0, 0, 0], ["Cu", "4d", 0, 0.5, 0.25], ["B", "2b", 0, 0, 0.5], ["S", "8i", 0.1835, 0.1835, 0.3545]], "relaxed_in": "r²SCAN", "starting_structure": "a calculated one from the Alexandria database"}, "ground_state": {"method": "r²SCAN", "program": "dft", "energy_above_hull_meV_per_atom": 25, "magnetic_order": "ferromagnetic", "kind_of_order_is_decided_in_this_method": false}, "notes_on_the_results": {"notes": ["The free electrons' plasma energy is 2.16 eV (2.2 across c and 2.1 along c). The mean ε₁ first rises through zero at 1.15 eV, but with an ε₂ of 2.9 that is too damped to count as a plasmon. With such a loss a zero counts only if its width is under a fifth of its energy, and this one's width is 0.43 eV. The lowest zero that is sharp, or has little loss, is the plasmon at 17.91 eV. By axis, the lowest plasmons are: none under 8 eV (a zero at 1.14 eV is too damped) across c and 1.19 eV along c.", "Up to 8 eV, the mean ε₂ of the transitions between bands has local peaks of 4.4 at 3.8 eV and 6.7 at 4.9 eV. It is already over 1 at 0.3 eV, the lowest energy that is looked at, so no onset is given. But it falls under 1 higher up. Counting only energies below 5 eV, it stays there longest from 2.23 eV, and that stretch ends at 3.18 eV. A clear window, in which it stays under 1 just above the plasmon, is looked for only where the plasmon lies under 5 eV.", "At 633 nm, depending on the polarisation, it reflects 13% across c and 11% along c, a contrast of 2 points.", "Between 0.5 and 5 eV, a small sphere of it in water absorbs with its most prominent peak at 0.99 eV, where its cross-section for each volume is 30 μm² per μm³ and ε is −2.1 + 2.4i for the polarisation that absorbs most. The sphere's plasmon needs ε₁ near −3.5 and a small ε₂.", "The remaining notes are on the crystal's structure and ground state.", "DFT often gives a metal weak moments that the real one lacks, so this one's may not be real."]}, "run_times": {"this_property": ["r²SCAN single point with independent-particle optics (8 atoms, 9×9×9 k-mesh, 85 bands, k·p interpolation between the k-points, spin-polarised): 2.7 min on 4 vCPUs (AMD EPYC)."]}}